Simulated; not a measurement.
{"formula": "CaWBO5", "space_group": "C2/c", "property": "band gap and magnetic moments under pressure", "method": {"name": "r²SCAN+U (U = 3 eV on W), from cells of slightly less and more volume with the shape and atoms relaxed, at 0 K", "program": "dft", "known_error": "In our tests of r²SCAN on nine mostly stiff crystals without moments, the gap's dE/d ln V was on average 1.0 eV from the measured one and its dE/dP 7 meV per GPa, though a soft crystal's error per GPa can be many times that, and those tests say nothing of a magnet's slopes."}, "notes": ["The slopes leave out spin–orbit coupling, which can change them.", "The remaining notes are on the crystal's structure and ground state.", "The gap in r²SCAN+U may be too narrow, but a U on Mo or W can also open a gap in a crystal that is really a metal.", "The magnetic orders were compared without spin–orbit coupling, which is strong on W, and can change which is lowest.", "r²SCAN+U can choose the wrong magnetic order, or give one to a crystal that really has none.", "A U can give moments to a compound with one d electron that really has none, as it does the metal SrVO₃, and VO₂, whose ions really pair."], "caution": "Some of these results are doubtful; see the notes after them.", "structure": {"cell": {"a": 6.366, "b": 8.403, "c": 7.167, "beta": 114.35}, "sites": [["Ca", "4e", 0, 0.3418, 0.25], ["W", "4a", 0, 0, 0], ["B", "4e", 0, 0.6871, 0.25], ["O", "4e", 0, 0.0763, 0.25], ["O", "8f", 0.0972, 0.2156, 0.6311], ["O", "8f", 0.1796, 0.4232, 0.8953]], "relaxed_in": "r²SCAN+U (U = 3 eV on W)", "starting_structure": "a calculated one from the Alexandria database"}, "values": {"gap_slope_with_pressure_meV_per_GPa": -22.1, "gap_slope_with_log_volume_eV": 3.62, "least_direct_gap_slope_with_log_volume_eV": 3.64, "log_moment_slope_with_log_volume": 0.07, "hydrostatic_bulk_modulus_GPa": 164}, "ground_state": {"method": "r²SCAN+U", "program": "dft", "energy_above_hull_meV_per_atom": 110, "band_gap_eV": 1.35, "band_gap_with_spin_orbit_eV": 1.26, "magnetic_order": "antiferromagnetic"}, "notes_on_the_results": {"notes": ["With 2% less and more volume (steps of 0.02 in ln V), and the shape and atoms relaxed, in the same magnetic order, the pressure changes by +3.38 and −3.16 GPa, which is a bulk modulus of 164 GPa. Each 1% of volume changes a by 0.49%, b by 0.21% and c by 0.43%, and the angles too.", "The r²SCAN+U gap changes by −77 meV when squeezed and by +68 meV when stretched, so dE/d ln V is 3.62 eV and dE/dP is −22.1 meV per GPa.", "The least direct gap changes by −79 meV when squeezed and by +67 meV when stretched, so its dE/d ln V is 3.64 eV and its dE/dP is −22.3 meV per GPa.", "The integral of the spin density's size, which is 0.13 μB per atom, changes by −0.14% when squeezed and by +0.16% when stretched, so d ln m/d ln V is 0.07.", "A small strain leads to a lower energy, so the structure may be unstable, and these results are for it with its symmetry kept.", "The remaining notes are on the crystal's structure and ground state.", "The lowest calculated mixture of competing phases rests on the fitted energy of W, with which that metal's compounds are usually off by 0.1 eV for each of its atoms, and seldom by over 0.3. Alloys and other metal-rich compounds of W are left out in r²SCAN+U, and one of them might lower the mixture."]}, "run_times": {"this_property": ["r²SCAN+U relaxation in a fixed cell, 7 runs (32 atoms, 120 k-points, spin-polarised): from 25 s (2 steps) to 86 s (5 steps) on 16 vCPUs (AMD EPYC), summing to 6.5 min.", "r²SCAN+U single point with band energies, 3 runs (32 atoms, 120 k-points, bands at 57 k-points, spin-polarised): 39 to 40 s each on 16 vCPUs (AMD EPYC), summing to 2.0 min.", "Together these used 2.3 vCPU-hours."]}}